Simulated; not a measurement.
{"formula": "LaAlSe2", "space_group": "Pm", "property": "electric field gradients and quadrupole couplings", "method": {"name": "r²SCAN", "program": "dft", "known_error": "In our tests on 74 crystals, 83 quadrupole couplings of various elements lay typically 10% from the measured ones, and within 25% four times in five, though small ones can be far off."}, "notes": ["The gradients are for atoms at rest. Vzz is the tensor's principal value of largest size. A coupling is the size of eQVzz/h, for the isotope's tabulated quadrupole moment Q (Stone, IAEA, INDC(NDS)-0833, 2021). A site's number counts its element's sites in the structure's order."], "caution": "The crystal's structure or ground state is in some doubt; see the notes after the results.", "values": {"sites": {"La": {"Vzz_1e21_V_per_m2": 3.51, "asymmetry": 0.77, "isotope": "139La", "quadrupole_coupling_size_MHz": 17.5, "highest_NQR_line_MHz": 3.5}, "Al": {"Vzz_1e21_V_per_m2": -3.68, "asymmetry": 0.28, "Vzz_axis": "at 31° to its shortest bond (to Se)", "isotope": "27Al", "quadrupole_coupling_size_MHz": 13.0, "highest_NQR_line_MHz": 3.85}, "Se1": {"Vzz_1e21_V_per_m2": -9.95, "asymmetry": 0.17}, "Se2": {"Vzz_1e21_V_per_m2": 8.75, "asymmetry": 0.05}}}, "structure": {"cell": {"a": 4.287, "b": 4.168, "c": 5.939, "beta": 109.66}, "sites": [["La", "1a", 0, 0, 0], ["Al", "1b", 0.3596, 0.5, 0.424], ["Se", "1a", 0.7109, 0, 0.421], ["Se", "1b", 0.4332, 0.5, 0.8499]], "relaxed_in": "r²SCAN", "starting_structure": "a calculated one from the Alexandria database"}, "ground_state": {"method": "r²SCAN", "program": "dft", "energy_above_hull_meV_per_atom": 120, "magnetic_order": "none"}, "notes_on_the_results": {"notes": ["By Löwdin's projections, Al's p orbital along the axis of Vzz holds 0.73 electrons, and the two across it 0.49 each on average. These counts move charge from anions to cations, so they compare only between sites with like neighbours, and to about 0.03 electron. In our tests such counts followed large changes of a gradient, but not always those of about 10%.", "The remaining notes are on the crystal's structure and ground state.", "In r²SCAN, a gap as narrow as this crystal's is often half the real one, or less."]}, "run_times": {"this_property": ["r²SCAN single point with electric field gradients (4 atoms, 400 k-points): 14 s on 4 vCPUs (AMD EPYC).", "r²SCAN single point (4 atoms, 400 k-points): 21 s on 4 vCPUs (AMD EPYC).", "Together these used 2.3 vCPU-minutes."]}}